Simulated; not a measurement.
{"formula": "Ba4NiO6", "space_group": "R-3c", "property": "magnetic ground state among collinear orders", "method": {"name": "r²SCAN+U (U = 2.4 eV on Ni)", "program": "dft", "known_error": "On oxides and halides with a U in our tests, it told rightly whether a magnet has a net moment or is an antiferromagnet in 158 of 184, missed measured ordered moments by 0.3 μB on average, and gave an order to 10 of 11 that really have none. Its competing phases and elements may have used one too. Put on one zero, their energies agreed within 0.13 meV per atom in nine of ten, but about one magnetic run in fifty ended in another state."}, "notes": ["In a compound of low-spin Fe, Co or Ni without moments, the gap in r²SCAN+U can be too wide as well as too narrow."], "structure": {"cell": {"a": 10.082, "c": 12.657}, "sites": [["Ba", "6a", 0, 0, 0.25], ["Ba", "18e", 0.3706, 0, 0.25], ["Ni", "6b", 0, 0, 0], ["O", "36f", 0.0187, 0.1688, 0.4105]], "relaxed_in": "r²SCAN+U (U = 2.4 eV on Ni)", "starting_structure": "a guess, made by putting other elements into another crystal's structure, and relaxing or resizing it with learned potentials"}, "values": {"magnetic_order": "none", "kind_of_order_is_decided_in_this_method": true, "net_moment_μB_per_formula_unit": 0.0}, "ground_state": {"method": "r²SCAN+U", "program": "dft", "energy_above_hull_meV_per_atom": 57}, "notes_on_the_results": {"notes": ["No lower state came from starting with parallel spins."]}}